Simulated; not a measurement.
{"formula": "Cs2AgRhBr6", "space_group": "Fm-3m", "property": "electric field gradients and quadrupole couplings", "method": {"name": "r²SCAN+rVV10", "program": "dft", "known_error": "In our tests on 74 crystals, 83 quadrupole couplings of various elements lay typically 10% from the measured ones, and within 25% four times in five, though small ones can be far off."}, "notes": ["The gradients are for atoms at rest. Vzz is the tensor's principal value of largest size. A coupling is the size of eQVzz/h, for the isotope's tabulated quadrupole moment Q (Stone, IAEA, INDC(NDS)-0833, 2021).", "The remaining notes are on the crystal's structure and ground state.", "r²SCAN+rVV10 puts Cu's and Ag's filled d levels too high, so such a compound's gap is typically 1 to 2 eV too narrow, and can close."], "values": {"sites": {"Cs": {"Vzz_1e21_V_per_m2": 0.0}, "Ag": {"Vzz_1e21_V_per_m2": 0.0}, "Rh": {"Vzz_1e21_V_per_m2": 0.0}, "Br": {"Vzz_1e21_V_per_m2": 46.3, "asymmetry": 0.0, "Vzz_axis": "along ⟨100⟩ (along its bonds to Ag and Rh)", "isotope": "79Br", "quadrupole_coupling_size_MHz": 345, "highest_NQR_line_MHz": 173}}}, "structure": {"cell": {"a": 10.606}, "sites": [["Cs", "8c", 0.25, 0.25, 0.25], ["Ag", "4a", 0, 0, 0], ["Rh", "4b", 0.5, 0.5, 0.5], ["Br", "24e", 0.2626, 0, 0]], "relaxed_in": "r²SCAN+rVV10", "starting_structure": "a calculated one from the Alexandria database"}, "ground_state": {"method": "r²SCAN+rVV10", "program": "dft", "energy_above_hull_meV_per_atom": 10, "magnetic_order": "none"}, "notes_on_the_results": {"notes": ["Among the atoms of Br, Vzz lies along 3 different directions.", "By Löwdin's projections, Br's p orbital along the axis of Vzz holds 1.56 electrons, and the two across it 1.89 each on average. These counts move charge from anions to cations, so they compare only between sites with like neighbours, and to about 0.03 electron. In our tests such counts followed large changes of a gradient, but not always those of about 10%."]}, "run_times": {"this_property": ["r²SCAN+rVV10 single point with electric field gradients (10 atoms, 5×5×5 k-mesh): 13 s on 4 vCPUs (Intel Xeon).", "r²SCAN+rVV10 single point (10 atoms, 5×5×5 k-mesh): 13 s on 4 vCPUs (AMD EPYC).", "Together these used 1.7 vCPU-minutes."]}}